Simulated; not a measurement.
{"title": "Te in place of Si, by its depth in H-covered Si(001)-2×1, strained by −3.0% in its plane", "sort": "surface segregation", "process": "epitaxy on Si from the vapour, or its doping, pretreatment or contamination", "equation": "Te (deep) + Si (shallow) → Te (shallow) + Si (deep)", "surface": "H-covered Si(001)-2×1, strained by −3.0% in its plane: rows of dimers, eight to a cell. Each dangling bond bears H.", "series": [{"series": "surface segregation, as the dopant changes (crystal: Si; face: (001)-2×1; cover: H; strain: strained by −3.0% in its plane)", "what_changes": "the dopant", "here": "Te"}, {"series": "surface segregation, as the strain changes (dopant: Te; crystal: Si; face: (001)-2×1; cover: H)", "what_changes": "the strain", "here": "strained by −3.0% in its plane"}, {"series": "surface segregation, as the cover changes (dopant: Te; crystal: Si; face: (001)-2×1; strain: strained by −3.0% in its plane)", "what_changes": "the cover", "here": "H"}], "method": {"slab": "The slab has 14 atomic layers, and was built, before its strain, at the bulk's r²SCAN+rVV10 lattice constants. Its lowest two layers are held, as is the underside's ending of H. The top's reconstruction and cover were chosen, and weren't tested against others. The dopant was relaxed from the lattice's sites, and from those with four neighbours in the lattice also with one bond stretched. No other form, such as an interstitial, was searched for. For this record DFT relaxed all but the 64 held atoms of the slab's 272 (Si₂₂₃H₄₈Te), in a periodic cell of 14.91 by 14.91 Å at 90° (2.22 nm²) that is 32.5 Å high.", "dft": "Plane-wave PAW DFT in our DFT code, with a cutoff of 510 eV (around which the plane waves fade out), the single k-point (0.25, 0.25), Gaussian smearing of 0.02 eV and a dipole correction. Each gas is one molecule in a box, at the same cutoff. Structures were converged on r²SCAN+rVV10's own forces, to 0.03 eV/Å unless a doubt says otherwise, by our optimiser, in which a learned potential only chooses the next point. Each energy is then a single point with a search for lower electronic states, magnetic ones included. The values in HSE06-D3(BJ), rev-vdW-DF2 and RPBE are such single points on r²SCAN+rVV10's structures, and not those methods' own minima or saddles. RPBE has no dispersion term, so can put a state that dispersion binds, as it does a large adsorbed molecule, far too high.", "search": "Each slab was relaxed by DFT from the built lattice, with no search for rebuilt forms, so a lower form may exist."}, "known_errors": ["This sort of step missed our check against measurements. Against 6 measured segregation enthalpies on Si(001) and Ge(001), r²SCAN+rVV10 was off by 0.29 eV on average (53% of their mean size), and too low in 4. On the same structures the error was 0.30 eV (53%) in HSE06-D3(BJ), 0.26 eV (47%) in rev-vdW-DF2, 0.28 eV (51%) in RPBE. Of 9 differences over 0.3 eV between those cases, r²SCAN+rVV10 had the right sign in 8, and was off by 0.39 eV (72%) on average. The references are all one laboratory's, from growth that may not have reached equilibrium, and no compound was checked.", "On our structures, mostly of non-metals, VASP's single points repeated 133 of r²SCAN+rVV10's barriers to 0.008 eV on average (1% of their mean size), and 159 reaction energies to 0.012 eV (1%). A finer k-mesh moved such values by under 0.01 eV on average (under 1%), and by 0.17 eV at most.", "Segregation energies can depend more on the k-mesh than that average, where the dopant gives a carrier. A dopant can also give its carrier to the surface's own states, and its energy then needn't have levelled off by the deep reference's layer.", "Energies are electronic ones, extrapolated to no smearing, with no zero-point, thermal or entropy terms and no spin–orbit coupling. They hold for this slab and coverage, and the slab's size wasn't varied for this case."], "doubts": ["Some of these results are doubtful; see the notes after them."], "values": [{"quantity": "segregation energy to the top atomic layer", "definition": "The neutral slab's energy with the Te atom there, less that with it in the ninth atomic layer, so it's negative where the shallower site is favoured. There is one Te atom to 222 Å² of the face, so neither state is the dilute bulk's. In a covered site the Te atom starts bonded to that site's H.", "eV": {"r²SCAN+rVV10": -0.84, "HSE06-D3(BJ)": -0.94, "rev-vdW-DF2": -0.75, "RPBE": -0.74}, "agreement": "The slab's 3 methods with dispersion agree on the sign, and span 0.19 eV, or 23% of r²SCAN+rVV10's value. RPBE, without dispersion, has the same sign as r²SCAN+rVV10."}, {"quantity": "segregation energy to the second atomic layer", "definition": "As for the value before, at this site.", "eV": {"r²SCAN+rVV10": -0.27, "HSE06-D3(BJ)": -0.26, "rev-vdW-DF2": -0.24, "RPBE": -0.22}, "agreement": "The slab's 3 methods with dispersion agree on the sign, and span 0.03 eV, or 11% of r²SCAN+rVV10's value. RPBE, without dispersion, has the same sign as r²SCAN+rVV10."}, {"quantity": "segregation energy to the third atomic layer (between the dimer rows)", "definition": "As for the value before, at this site.", "eV": {"r²SCAN+rVV10": 0.13, "HSE06-D3(BJ)": 0.16, "rev-vdW-DF2": 0.11, "RPBE": 0.1}, "agreement": "The slab's 3 methods with dispersion agree on the sign, and span 0.05 eV, or 38% of r²SCAN+rVV10's value. RPBE, without dispersion, has the same sign as r²SCAN+rVV10."}, {"quantity": "segregation energy to the third atomic layer (under a dimer row)", "definition": "As for the value before, at this site.", "eV": {"r²SCAN+rVV10": -0.38, "HSE06-D3(BJ)": -0.58, "rev-vdW-DF2": -0.4, "RPBE": -0.34}, "agreement": "The slab's 3 methods with dispersion agree on the sign, and span 0.20 eV, or 53% of r²SCAN+rVV10's value. RPBE, without dispersion, has the same sign as r²SCAN+rVV10."}, {"quantity": "segregation energy to the fourth atomic layer (between the dimer rows)", "definition": "As for the value before, at this site.", "eV": {"r²SCAN+rVV10": -0.02, "HSE06-D3(BJ)": 0.0, "rev-vdW-DF2": -0.03, "RPBE": -0.03}, "agreement": "The slab's 3 methods with dispersion span 0.03 eV."}, {"quantity": "segregation energy to the fourth atomic layer (under a dimer row)", "definition": "As for the value before, at this site.", "eV": {"r²SCAN+rVV10": 0.23, "HSE06-D3(BJ)": 0.21, "rev-vdW-DF2": 0.21, "RPBE": 0.2}, "agreement": "The slab's 3 methods with dispersion agree on the sign, and span 0.02 eV, or 9% of r²SCAN+rVV10's value. RPBE, without dispersion, has the same sign as r²SCAN+rVV10."}, {"quantity": "segregation energy to the sixth atomic layer", "definition": "As for the value before, at this site.", "eV": {"r²SCAN+rVV10": 0.03, "HSE06-D3(BJ)": 0.02, "rev-vdW-DF2": 0.02, "RPBE": 0.02}, "agreement": "The slab's 3 methods with dispersion agree on the sign, and span 0.01 eV."}, {"quantity": "segregation energy to the top atomic layer, with that site's H gone to the gas as ½ H₂", "definition": "The energy of the slab with a bare Te atom in its top layer and of half a H₂ molecule, less that of the wholly covered slab with the Te atom in the ninth atomic layer.", "eV": {"r²SCAN+rVV10": -1.67, "HSE06-D3(BJ)": -1.66, "rev-vdW-DF2": -1.58, "RPBE": -1.66}, "agreement": "The slab's 3 methods with dispersion agree on the sign, and span 0.09 eV, or 5% of r²SCAN+rVV10's value. RPBE, without dispersion, has the same sign as r²SCAN+rVV10."}], "notes": ["HSE06-D3(BJ)'s values are less sure, since the program warned of the state “Te in the third atomic layer (between the dimer rows)”, the state “Te in the fourth atomic layer (between the dimer rows)”, the state “Te in the fourth atomic layer (under a dimer row)”, the state “Te in the sixth atomic layer”, the state “Te in the ninth atomic layer” and the state “Te in the top atomic layer, without that site's H” (gap may close).", "In HSE06-D3(BJ) the atoms' moments differ much from r²SCAN+rVV10's in the state “Te in the top atomic layer, without that site's H”."], "states": {"about": "All of these are r²SCAN+rVV10's, unless a key names another method. An atom's number is its place in the cell, and a bonded neighbour is any atom within about 1.3 times the sum of the covalent radii, which at a saddle can be a mere contact. Bader's charges are left out where their basins were doubtful, and on a slab with covalent bonds between like atoms, where their signs can mislead. Löwdin's are on another scale, and are too positive by the electrons that their orbitals miss, as their mean shows. A slab's gap and edges are those of the whole thin slab at its k-points, surface states and underside included, so they aren't the material's own. Those points omit Γ, so they can overstate even the slab's gap, and serve only to compare states. Where a molecule has no bound empty level, its LUMO is a state of its box. The dipole is the whole cell's, and is positive where its positive end is on top.", "each": [{"state": "Te in the top atomic layer", "formula": "Si₂₂₃H₄₈Te", "forms_relaxed_by_dft": 1, "bonded_neighbours_Å": {"Te11": "H271 1.88, Si23 2.58, Si12 2.61, Si27 2.80"}, "loewdin_charges_e": {"Te11": 0.43, "mean of all atoms": 0.04}, "gap_eV": {"r²SCAN+rVV10": 0.94, "HSE06-D3(BJ)": 1.3}, "band_edges_from_the_vacuum_eV": {"r²SCAN+rVV10": {"highest_filled": -4.69, "lowest_empty": -3.75}, "HSE06-D3(BJ)": {"highest_filled": -4.86, "lowest_empty": -3.55}}, "dipole_e_Å": 0.27, "positions_Å": "Te11 8.18 7.22 25.49; Si12 10.72 7.45 24.91; Si23 7.56 5.49 23.67; Si27 7.52 9.25 23.68; H271 8.89 5.66 26.26"}, {"state": "Te in the second atomic layer", "formula": "Si₂₂₃H₄₈Te", "forms_relaxed_by_dft": 2, "bonded_neighbours_Å": {"Te23": "Si11 2.62, Si7 2.63, Si39 2.73, Si38 2.73"}, "loewdin_charges_e": {"Te23": 0.33, "mean of all atoms": 0.04}, "gap_eV": {"r²SCAN+rVV10": 0.32, "HSE06-D3(BJ)": 0.49}, "band_edges_from_the_vacuum_eV": {"r²SCAN+rVV10": {"highest_filled": -3.97, "lowest_empty": -3.64}, "HSE06-D3(BJ)": {"highest_filled": -3.96, "lowest_empty": -3.47}}, "dipole_e_Å": 0.41, "positions_Å": "Si7 8.43 3.44 25.20; Si11 8.39 7.72 25.17; Te23 7.29 5.58 24.15; Si38 5.42 5.61 22.16; Si39 9.29 5.58 22.29"}, {"state": "Te in the third atomic layer (between the dimer rows)", "formula": "Si₂₂₃H₄₈Te", "forms_relaxed_by_dft": 2, "bonded_neighbours_Å": {"Te38": "Si22 2.60, Si23 2.61, Si54 2.69, Si58 2.71"}, "loewdin_charges_e": {"Te38": 0.36, "mean of all atoms": 0.04}, "gap_eV": {"r²SCAN+rVV10": 0.22, "HSE06-D3(BJ)": 0.32}, "band_edges_from_the_vacuum_eV": {"r²SCAN+rVV10": {"highest_filled": -3.78, "lowest_empty": -3.56}, "HSE06-D3(BJ)": {"highest_filled": -3.7, "lowest_empty": -3.38}}, "dipole_e_Å": 0.55, "positions_Å": "Si22 3.43 5.59 23.92; Si23 7.76 5.58 23.95; Te38 5.60 5.60 22.48; Si54 5.60 3.50 20.80; Si58 5.58 7.70 20.78"}, {"state": "Te in the third atomic layer (under a dimer row)", "formula": "Si₂₂₃H₄₈Te", "forms_relaxed_by_dft": 2, "bonded_neighbours_Å": {"Te39": "Si59 2.54, Si55 2.54, Si24 2.57"}, "loewdin_charges_e": {"Te39": 0.32, "mean of all atoms": 0.04}, "gap_eV": {"r²SCAN+rVV10": 0.74, "HSE06-D3(BJ)": 1.04}, "band_edges_from_the_vacuum_eV": {"r²SCAN+rVV10": {"highest_filled": -4.67, "lowest_empty": -3.93}, "HSE06-D3(BJ)": {"highest_filled": -4.8, "lowest_empty": -3.76}}, "dipole_e_Å": 0.03, "positions_Å": "Si24 11.09 5.59 23.71; Te39 9.03 5.59 22.17; Si55 9.35 3.59 20.65; Si59 9.35 7.59 20.65"}, {"state": "Te in the fourth atomic layer (between the dimer rows)", "formula": "Si₂₂₃H₄₈Te", "forms_relaxed_by_dft": 2, "bonded_neighbours_Å": {"Te58": "Si42 2.65, Si38 2.66, Si75 2.67, Si74 2.67"}, "loewdin_charges_e": {"Te58": 0.32, "mean of all atoms": 0.04}, "gap_eV": {"r²SCAN+rVV10": 0.18, "HSE06-D3(BJ)": 0.28}, "band_edges_from_the_vacuum_eV": {"r²SCAN+rVV10": {"highest_filled": -3.78, "lowest_empty": -3.6}, "HSE06-D3(BJ)": {"highest_filled": -3.7, "lowest_empty": -3.42}}, "dipole_e_Å": 0.55, "positions_Å": "Si38 5.60 5.36 22.67; Si42 5.59 9.54 22.66; Te58 5.59 7.45 21.03; Si74 3.56 7.47 19.30; Si75 7.62 7.45 19.30"}, {"state": "Te in the fourth atomic layer (under a dimer row)", "formula": "Si₂₂₃H₄₈Te", "forms_relaxed_by_dft": 2, "bonded_neighbours_Å": {"Te59": "Si43 2.58, Si39 2.58, Si76 2.61, Si75 2.61"}, "loewdin_charges_e": {"Te59": 0.41, "mean of all atoms": 0.04}, "gap_eV": {"r²SCAN+rVV10": 0.17, "HSE06-D3(BJ)": 0.26}, "band_edges_from_the_vacuum_eV": {"r²SCAN+rVV10": {"highest_filled": -3.69, "lowest_empty": -3.52}, "HSE06-D3(BJ)": {"highest_filled": -3.59, "lowest_empty": -3.33}}, "dipole_e_Å": 0.65, "positions_Å": "Si39 9.33 5.38 22.34; Si43 9.31 9.53 22.33; Te59 9.32 7.46 20.80; Si75 7.16 7.46 19.34; Si76 11.48 7.45 19.34"}, {"state": "Te in the sixth atomic layer", "formula": "Si₂₂₃H₄₈Te", "forms_relaxed_by_dft": 2, "bonded_neighbours_Å": {"Te87": "Si102 2.60, Si71 2.61, Si75 2.62, Si103 2.65"}, "loewdin_charges_e": {"Te87": 0.38, "mean of all atoms": 0.04}, "gap_eV": {"r²SCAN+rVV10": 0.15, "HSE06-D3(BJ)": 0.24}, "band_edges_from_the_vacuum_eV": {"r²SCAN+rVV10": {"highest_filled": -3.85, "lowest_empty": -3.7}, "HSE06-D3(BJ)": {"highest_filled": -3.75, "lowest_empty": -3.51}}, "dipole_e_Å": 0.38, "positions_Å": "Si71 7.39 3.52 19.69; Si75 7.37 7.69 19.72; Te87 7.45 5.61 18.13; Si102 5.39 5.60 16.55; Si103 9.57 5.58 16.53"}, {"state": "Te in the ninth atomic layer", "formula": "Si₂₂₃H₄₈Te", "forms_relaxed_by_dft": 2, "bonded_neighbours_Å": {"Te139": "Si151 2.61, Si155 2.61, Si122 2.61, Si123 2.64"}, "loewdin_charges_e": {"Te139": 0.38, "mean of all atoms": 0.04}, "gap_eV": {"r²SCAN+rVV10": 0.2, "HSE06-D3(BJ)": 0.28}, "band_edges_from_the_vacuum_eV": {"r²SCAN+rVV10": {"highest_filled": -3.96, "lowest_empty": -3.76}, "HSE06-D3(BJ)": {"highest_filled": -3.85, "lowest_empty": -3.57}}, "dipole_e_Å": 0.16, "positions_Å": "Si122 5.38 7.46 15.50; Si123 9.58 7.44 15.58; Te139 7.49 7.46 13.96; Si151 7.47 5.38 12.40; Si155 7.45 9.54 12.39"}, {"state": "Te in the top atomic layer, without that site's H", "formula": "Si₂₂₃H₄₇Te", "forms_relaxed_by_dft": 1, "bonded_neighbours_Å": {"Te11": "Si23 2.59, Si27 2.60, Si12 2.66"}, "loewdin_charges_e": {"Te11": 0.22, "mean of all atoms": 0.04}, "gap_eV": {"r²SCAN+rVV10": 0.0, "HSE06-D3(BJ)": 0.08}, "dipole_e_Å": 0.81, "positions_Å": "Te11 8.00 7.46 25.22; Si12 10.64 7.45 24.88; Si23 7.56 5.50 23.58; Si27 7.55 9.41 23.58"}, {"state": "H₂ in the gas", "formula": "H₂", "bonded_neighbours_Å": {"H1": "H2 0.74"}, "loewdin_charges_e": {"H1": 0.04, "mean of all atoms": 0.04}, "homo_lumo_gap_eV": {"r²SCAN+rVV10": 10.91, "HSE06-D3(BJ)": 11.48}}]}, "notes_on_the_results": {"doubts": ["The slab is bonded otherwise in the state “Te in the third atomic layer (under a dimer row)” than in “Te in the ninth atomic layer” (Si23–Te39 parted), so the energy between them includes that rebuilding."]}, "run_times": ["r²SCAN+rVV10 relaxation in our DFT code, with the learned potential PET-MAD choosing the steps, 15 runs (272 atoms): 193 to 1,328 s each on 16 vCPUs (AMD EPYC, Intel Xeon).", "r²SCAN+rVV10 single point in our DFT code, with a search for lower electronic states, 16 runs (271 to 272 atoms): 257 to 1,508 s each on 16 vCPUs (AMD EPYC, Intel Xeon).", "a run of our DFT code that needed more memory (271 atoms): 364 s on 16 vCPUs (AMD EPYC).", "r²SCAN+rVV10 relaxation in our DFT code, with the learned potential PET-MAD choosing the steps (271 atoms): 443 s on 32 vCPUs (AMD EPYC).", "r²SCAN+rVV10 relaxation of a molecule in our DFT code, with the learned potential PET-MAD choosing the steps (2 atoms): 15 s on 8 vCPUs (AMD EPYC).", "r²SCAN+rVV10 single point of a molecule in our DFT code, with a search for lower electronic states (2 atoms): 18 s on 8 vCPUs (AMD EPYC).", "rev-vdW-DF2 single point in our DFT code, with a search for lower electronic states, 9 runs (271 to 272 atoms): 119 to 347 s each on 16 vCPUs (AMD EPYC, Intel Xeon).", "RPBE single point in our DFT code, with a search for lower electronic states, 9 runs (271 to 272 atoms): 126 to 284 s each on 16 vCPUs (AMD EPYC, Intel Xeon, Intel Xeon 6975P-C).", "HSE06-D3(BJ) single point in our DFT code, with a search for lower electronic states, 9 runs (271 to 272 atoms): 33 to 43 s each on one H100.", "rev-vdW-DF2 single point of a molecule in our DFT code, with a search for lower electronic states (2 atoms): 9 s on 8 vCPUs (AMD EPYC).", "RPBE single point of a molecule in our DFT code, with a search for lower electronic states (2 atoms): 6 s on 8 vCPUs (AMD EPYC).", "HSE06-D3(BJ) single point of a molecule in our DFT code, with a search for lower electronic states (2 atoms): 9 s on 8 vCPUs (AMD EPYC).", "ωB97M-V single point of a molecule in our DFT code, with a search for lower electronic states (2 atoms): 22 s on 8 vCPUs (AMD EPYC)."]}